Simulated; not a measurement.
{"formula": "KMnClF2", "space_group": "P4/mmm", "property": "relaxed structure and formation energy", "method": {"name": "r²SCAN+U (U = 1.7 eV on Mn)", "program": "dft", "known_error": "On oxides and halides with a U in our tests, it missed measured formation enthalpies by 0.03 eV per atom and volumes by 1% on average. Its competing phases and elements may have used any of our builds. Put on one zero, their energies agreed within 0.13 meV per atom in nine of ten, but about one magnetic run in fifty ended in another state."}, "notes": ["A learned potential took the relaxation's first steps, and DFT finished it. No distortion of lower symmetry was looked for, except any that an order of spins or orbitals brings, so the crystal may be unstable against one.", "The hull is built from a list of measured and predicted phases of these elements, in the same method. Most of those were relaxed by a learned potential and then loosely by DFT, which in a few left the potential's cell as it was.", "The energies of the metals with a U, and of O₂, F₂ and Cl₂, each have a shift that is fitted to measured formation enthalpies.", "In our tests on fluorides of Cr and Co, the method favoured the metal's higher valence by about 0.2 eV per metal atom, which bears on the energy above the hull.", "The formation energy is relative to bcc K, Mn's fitted energy, Cl₂'s fitted energy and F₂'s fitted energy.", "Our list of phases has no other structure of this formula, so none was compared.", "Its gap is called direct or indirect in the zone of the magnetic cell, which is twice as large as the crystal's primitive cell and folds its bands.", "In our tests on five chlorides and bromides, the gap in r²SCAN with a U was up to 1.5 eV too narrow. We have tested no fluoride, whose gap may be several eV too narrow.", "r²SCAN+U can choose the wrong magnetic order, or give one to a crystal that really has none."], "structure": {"cell": {"a": 4.244, "c": 5.086}, "sites": [["K", "1a", 0, 0, 0], ["Mn", "1d", 0.5, 0.5, 0.5], ["Cl", "1c", 0.5, 0.5, 0], ["F", "2e", 0, 0.5, 0.5]], "relaxed_in": "r²SCAN+U (U = 1.7 eV on Mn)", "before_relaxation": {"source": "a calculated one from the Alexandria database", "space_group": "P4/mmm", "cell": {"a": 4.299, "c": 5.163}, "sites": [["K", "1a", 0, 0, 0], ["Mn", "1d", 0.5, 0.5, 0.5], ["Cl", "1c", 0.5, 0.5, 0], ["F", "2e", 0, 0.5, 0.5]]}}, "values": {"formation_energy_eV_per_atom": -2.607, "energy_above_hull_meV_per_atom": 65, "band_gap_eV": 4.38, "gap_is_direct": false, "least_direct_gap_eV": 4.48, "density_g_per_cm3": 3.04, "volume_Å3_per_atom": 18.32, "magnetic_order": "antiferromagnetic", "kind_of_order_is_decided_in_this_method": true, "net_moment_μB_per_formula_unit": 0.0, "dimensions_of_bonding": 3, "is_polar": false, "nearest_neighbours_Å": {"Mn–F": 2.12, "Mn–Cl": 2.54, "K–Cl": 3.0}, "neighbours": {"K": "4 Cl at 3.00 Å and 8 F at 3.31 Å [KCl₄F₈ cuboctahedron]", "Mn": "4 F at 2.12 Å and 2 Cl at 2.54 Å [MnF₄Cl₂ octahedron]", "Cl": "2 Mn at 2.54 Å (180° apart) and 4 K at 3.00 Å", "F": "2 Mn at 2.12 Å (180° apart) and 4 K at 3.31 Å"}, "shortest_distances_of_other_pairs_Å": {"K–Mn": 3.93}, "lowest_mixture_of_other_formulas": [{"formula": "K2MnCl2F2", "space_group": "I4/mmm", "share_of_atoms": 0.7, "formation_energy_eV_per_atom": -2.55, "structure_is_from": "Alexandria"}, {"formula": "MnF2", "space_group": "P4_2/mnm", "share_of_atoms": 0.3, "formation_energy_eV_per_atom": -2.953, "structure_is_from": "the Materials Project"}], "energy_above_that_mixture_meV_per_atom": 65}, "notes_on_the_results": {"notes": ["Through its 2 Cl and 4 F, Mn shares corners with 6 Mn (Mn–F/Cl–Mn 180°). That count leaves out K.", "Occupations of the d shells' natural orbitals, out of 1 for each spin, with U = 1.7 eV on Mn: Mn, majority 1.00 × 3, 0.99 × 2 and minority 0.08 × 2, 0.03, 0.02 × 2."]}, "run_times": {"relaxation_and_ground_state": ["The learned potential PET-OMat, first guess at the structure, which DFT may not use (5 atoms): 10 s on 4 vCPUs (AMD EPYC).", "r²SCAN+U single point, 11 runs (spin-polarised): from 5 s (5 atoms, 128 k-points, light settings) to 13 s (10 atoms, 200 k-points) on 4 vCPUs (Intel Xeon), summing to 95 s.", "r²SCAN+U relaxation (5 atoms, 96 k-points, spin-polarised, 4 steps): 13 s on 4 vCPUs (Intel Xeon).", "r²SCAN+U single point with band energies (10 atoms, 200 k-points, bands at 39 k-points, spin-polarised): 6 s on 16 vCPUs (Intel Xeon).", "r²SCAN+U single point with band energies (10 atoms, 200 k-points, bands at 16 k-points, spin-polarised): 22 s on 4 vCPUs (Intel Xeon).", "Together these used 11 vCPU-minutes."]}}